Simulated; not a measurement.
{"formula": "In2AlSb3", "space_group": "I-4m2", "property": "Seebeck coefficient against doping and temperature", "of": {"carriers": "electrons"}, "method": {"name": "Boltzmann equation at a constant relaxation time, on HSE06's bands with spin–orbit coupling, as our own script fitted them to its levels and r²SCAN's", "program": "The DFT code and BoltzTraP2 26.3.1", "known_error": "In our tests on 16 doped crystals with gaps under 1 eV in r²SCAN, it missed 66 measured coefficients by 20 μV/K in the median, and nine in ten by under 70. Our checks add no k-points between the lines that a note describes, so a value can occasionally be off by several times what they show, above all where many bands cross near an edge, as in a supercell."}, "notes": ["Each mass is that of one parabolic band with as many electrons and the same conductivity or Seebeck coefficient. Those are of the electrons alone, and count the undoped crystal's own among them.", "The values without an axis are for grains of all orientations side by side.", "While one sign of carrier conducts, the coefficient depends on how the relaxation time changes with energy, and not on its length. The second set of values has scattering in proportion to the density of states, which in doped crystals missed measurements by more, nearly always falling short, and sometimes had the wrong sign.", "Doping only moves the Fermi level in the static crystal's bands, which is crude at 10²¹ per cm³. Phonon drag and polarons are left out, and whether the crystal can be so doped or so heated isn't calculated.", "The remaining notes are on the crystal's structure and ground state.", "Without spin–orbit coupling, a narrow gap in r²SCAN+rVV10 of a compound of Sb, Te, Hg or Tl can be too wide as well as too narrow.", "With spin–orbit coupling a gap in r²SCAN+rVV10 is usually too narrow, so it needn't be nearer the real one than the gap without."], "caution": "Some of these results are doubtful; see the notes after them.", "structure": {"cell": {"a": 4.519, "c": 19.214}, "sites": [["In", "4e", 0, 0, 0.3365], ["Al", "2a", 0, 0, 0], ["Sb", "2c", 0, 0.5, 0.25], ["Sb", "4f", 0, 0.5, 0.5762]], "relaxed_in": "r²SCAN+rVV10", "starting_structure": "a calculated one, made by putting other elements into a structure from the Materials Project or the Crystallography Open Database and relaxing it with the learned potential PET-OMat"}, "values": {"net_doping_per_cm3": [1e+18, 1e+19, 1e+20, 1e+21], "seebeck_coefficient_microvolt_per_K": {"300 K": [-135, -51, -83, null], "600 K": [-241, -147, -133, null], "900 K": [-376, -248, -175, null]}, "seebeck_coefficient_with_scattering_by_density_of_states_microvolt_per_K": {"300 K": [-86, -2, 16, null], "600 K": [-159, -22, 47, null], "900 K": [-233, -70, 30, null]}, "seebeck_coefficient_by_axis_microvolt_per_K": {"a": {"300 K": [-135, -51, -84, null], "600 K": [-242, -148, -135, null], "900 K": [-378, -250, -178, null]}, "c": {"300 K": [-135, -51, -79, null], "600 K": [-240, -145, -128, null], "900 K": [-372, -243, -170, null]}}, "conductivity_over_relaxation_time_1e18_per_ohm_m_s": {"300 K": [0.46, 3.2, 18, null], "600 K": [0.39, 2.8, 17, null], "900 K": [0.28, 2.3, 16, null]}, "conductivity_over_relaxation_time_by_axis_1e18_per_ohm_m_s": {"a": {"300 K": [0.49, 3.4, 19, null], "600 K": [0.41, 3.0, 18, null], "900 K": [0.3, 2.5, 17, null]}, "c": {"300 K": [0.4, 2.7, 15, null], "600 K": [0.34, 2.4, 14, null], "900 K": [0.24, 2.0, 13, null]}}, "undoped_seebeck_coefficient_microvolt_per_K": {"600 K": -436, "900 K": -305}, "undoped_seebeck_coefficient_with_scattering_by_density_of_states_microvolt_per_K": {"600 K": -599, "900 K": -401}, "undoped_seebeck_coefficient_by_axis_microvolt_per_K": {"a": {"600 K": -444, "900 K": -315}, "c": {"600 K": -419, "900 K": -280}}, "undoped_conductivity_over_relaxation_time_1e18_per_ohm_m_s": {"600 K": 0.0021, "900 K": 0.041}, "undoped_conductivity_over_relaxation_time_by_axis_1e18_per_ohm_m_s": {"a": {"600 K": 0.0023, "900 K": 0.044}, "c": {"600 K": 0.0019, "900 K": 0.036}}, "undoped_carriers_of_each_sign_per_cm3": {"600 K": 4400000000000000.0, "900 K": 1.1e+17}, "fermi_level_above_the_conduction_band_bottom_eV": {"300 K": [0.06, 0.25, 0.42, null], "600 K": [0.01, 0.2, 0.39, null], "900 K": [-0.08, 0.12, 0.35, null]}, "conductivity_mass_in_electron_masses": {"300 K": [0.061, 0.089, 0.16, null], "600 K": [0.072, 0.1, 0.16, null], "900 K": [0.1, 0.12, 0.18, null]}, "seebeck_mass_in_electron_masses": {"300 K": [0.053, 0.08, 0.62, null], "600 K": [0.068, 0.14, 0.55, null], "900 K": [0.14, 0.22, 0.56, null]}, "highest_power_factor_over_relaxation_time_1e10_W_per_m_K2_s": {"300 K": 12, "600 K": 32, "900 K": 60}, "doping_at_that_power_factor_per_cm3": {"300 K": 1e+20, "600 K": 2e+20, "900 K": 3e+20}, "seebeck_coefficient_at_that_power_factor_microvolt_per_K": {"300 K": -83, "600 K": -114, "900 K": -123}, "with_a_coefficient_of_at_least_100_microvolt_per_K": {"highest_power_factor_over_relaxation_time_1e10_W_per_m_K2_s": {"300 K": 0.84}, "doping_at_that_power_factor_per_cm3": {"300 K": 1e+18}, "seebeck_coefficient_at_that_power_factor_microvolt_per_K": {"300 K": -133}}, "gap_of_these_bands_eV": 0.7}, "ground_state": {"method": "r²SCAN+rVV10", "program": "dft", "energy_above_hull_meV_per_atom": 8, "magnetic_order": "none"}, "notes_on_the_results": {"notes": ["The bands are r²SCAN's, corrected by a fit to HSE06's own levels at 52 k-points. Near the edges the fit misses a point that is left out of it by about 1 meV, on average.", "The bands have a gap of 0.70 eV, against a gap of 0.49 eV in r²SCAN with spin–orbit coupling.", "Within 0.3 eV of their bottom, the conduction bands have minima at Γ (one valley).", "The sums count the calculated bands' states within 1.2 eV of the band edges, with BoltzTraP2's limit on the Fermi function's argument (fd._FD_XMAX) set to 60. For the second set, our script finds the mean squared velocity at each energy in bins of 0.005 meV, on up to eight randomly shifted k-meshes.", "BoltzTraP2 interpolated the bands from 436 k-points that symmetry leaves distinct, and misses further points near the edges by about 1 meV. The crystal's lattice planes lie up to 9.6 Å apart, so each k-point near a band edge was put on a line of 12 across the zone, at right angles to those planes. As a check, the sums were repeated with lines of half as many, and with a Fourier series that is smoother from one line to the next, each time with other random shifts. That changes the given tables of Seebeck coefficients and conductivities by 5% or less, with a coefficient's size taken as at least 86 μV/K and at most 500.", "The undoped values hang on the gap, and the coefficient above all on the assumption that electrons and holes have the same relaxation time. At 600 K they hold only for a perfect crystal, since a real one's defects can outnumber so few carriers. At 300 K so few carriers cross the gap that they aren't given.", "A null Seebeck coefficient at one doping is where the Fermi level would lie over 0.5 eV beyond the gap, which wasn't calculated.", "The highest power factor is sought among the dopings of 10¹⁷ to 10²¹ per cm³ that give the coefficient the carriers' own sign, and leave the Fermi level within 0.5 eV of the gap. At 900 K it is still rising at one of those limits. At 300 K its coefficient is under 100 μV/K in size, so the carriers' own conduction of heat would leave a poor thermoelectric."]}, "run_times": {"this_property": ["r²SCAN single point, 2 runs (6 atoms): 7 s (75 k-points) and 12 s (243 k-points) on 4 vCPUs (AMD EPYC).", "r²SCAN single point with band energies, 2 runs (6 atoms, 147 k-points): 8 s (bands at 3 k-points) and 18 s (bands at 65 k-points) on 4 vCPUs (AMD EPYC).", "r²SCAN+SOC single point with band energies, 5 runs (6 atoms, 100 k-points): from 14 s (bands at 30 k-points) to 38 s (bands at 132 k-points) on 16 vCPUs, summing to 2.3 min.", "r²SCAN+SOC single point with band energies, 2 runs (6 atoms, 100 k-points): 19 s (bands at 15 k-points) and 21 s (bands at 6 k-points) on 4 vCPUs (AMD EPYC).", "Gaussian-process model of a hybrid's correction to the bands, 3 runs: 1 s each on 4 vCPUs (AMD EPYC), summing to 3 s.", "HSE06+SOC single point with band energies, 2 runs (6 atoms, 25 k-points, light settings): 2.6 min (bands at 26 k-points) and 2.8 min (bands at 20 k-points) on 16 vCPUs (AMD EPYC).", "BoltzTraP2, band interpolation and Boltzmann transport, 3 runs (6 atoms, 12 bands): from 20 s to 29 s (both of those: 436 irreducible k-points) on 4 vCPUs (AMD EPYC), summing to 74 s.", "BoltzTraP2, band interpolation and search for valleys (6 atoms, 12 bands, 179 irreducible k-points): 11 s on 4 vCPUs (AMD EPYC).", "Together these used 2.3 vCPU-hours."]}}